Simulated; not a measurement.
{"formula": "Ca4YS5", "space_group": "I4/mmm", "property": "surface energy and work function", "of": {"face": "(1 0 1)", "termination": "half a plane of S, with Ca at 0.39 Å, S at 0.79 Å, Ca at 1.19 Å, S at 1.59 Å and Y at 1.97 Å beneath it as cut"}, "method": {"name": "r²SCAN on a slab", "program": "dft", "known_error": "In our r²SCAN tests, work functions were 0.2 eV too low on average and up to 0.7 (37 faces of 16 crystals), and five elements' mean surface energies within 21% of measurement; compounds' are untested."}, "notes": ["The surface stress is rough: in our test on one face of a metal, it went from 0.8 to 1.9 N/m with the mesh and the thickness.", "The cut leaves half of one plane on each side, and a face that ends in a whole plane can have very different values.", "The cut breaks 15.8 Ca–S (2.82 Å) and 3.5 Y–S (2.82 Å) bonds per nm², for the two new faces together.", "The slab is bare and stoichiometric. A learned potential (PET-OMat) chose its cut and starting positions, from which r²SCAN relaxed it. A reconstruction may have been missed, and no other thickness was tried."], "values": {"surface_energy_J_per_m2": 1.11, "work_function_eV": 2.75, "tensile_surface_stress_averaged_over_directions_N_per_m": 0.5, "outer_atoms_move_out_from_slab_middle_A": {"S": -0.14}}, "structure": {"cell": {"a": 3.989, "c": 28.32}, "sites": [["Ca", "4e", 0, 0, 0.1997], ["Ca", "4e", 0, 0, 0.4003], ["Y", "2a", 0, 0, 0], ["S", "2b", 0, 0, 0.5], ["S", "4e", 0, 0, 0.0981], ["S", "4e", 0, 0, 0.3004]], "relaxed_in": "r²SCAN", "starting_structure": "a calculated one from the Alexandria database", "slab": {"atoms": 60, "thickness_A": 11.8, "surface_cell": {"a": 7.98, "b": 14.44, "gamma": 97.9}}}, "ground_state": {"method": "r²SCAN", "program": "dft", "energy_above_hull_meV_per_atom": 10, "magnetic_order": "none"}, "notes_on_the_results": {"notes": ["Another cut of this face gives 1.1 J/m², as the mean of its two sides.", "Another cut of this face gives 1.14 J/m², as the mean of its two sides."]}, "run_times": {"this_property": ["The learned potential PET-OMat, first guess at the structure, which DFT may not use (10 atoms): 10 s on 4 vCPUs (Intel Xeon).", "The learned potential PET-OMat, screening and relaxations of candidate slabs, 3 runs (at most 112 atoms): from 41 s (1 face) to 3.4 min (14 faces) on 16 vCPUs (AMD EPYC), summing to 5.2 min.", "r²SCAN relaxation in a fixed cell, 5 runs (cell with vacuum): from 6 s (10 atoms, 100 k-points, 4 steps) to 2.5 min (60 atoms, 15 k-points, 5 steps) on 16 vCPUs, summing to 7.0 min.", "r²SCAN single point (10 atoms, 196 k-points, cell with vacuum): 22 s on 4 vCPUs (Intel Xeon).", "r²SCAN single point, 8 runs: from 16 s (10 atoms, 952 k-points) to 4.2 min (60 atoms, 28 k-points, cell with vacuum) on 16 vCPUs, summing to 9.3 min.", "Together these used 5.8 vCPU-hours.", "These runs were for 5 cuts of its faces together."]}}